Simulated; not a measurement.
{"formula": "Y3Ag3SnSe8", "space_group": "R-3m", "property": "Bader charges", "method": {"name": "r²SCAN+rVV10, with Bader's analysis of the density", "program": "our DFT code", "known_error": "In our tests on over 100 crystals, our DFT code's and VASP's mean charges of an element differed by 0.01 e in the median, and by about 0.3 e at most, in perchlorates, where our DFT code's match a calculation with all the electrons."}, "notes": ["Sites are numbered by element in the order of the structure's list, and are given only where an element's atoms differ by 0.05 e or more.", "A Bader charge is not an oxidation state: in a salt it's usually smaller, and in an alloy it also counts how the atoms share the space.", "Our own script averages the atoms' charges, and gives any maximum of the density on a bond between two like atoms of a non-metal or metalloid to those atoms.", "Electrons between the atoms, as in an electride, count as an atom's unless the density has a maximum there.", "The values leave out spin–orbit coupling.", "The remaining notes are on the crystal's structure and ground state.", "r²SCAN+rVV10 puts Cu's and Ag's filled d levels too high, so such a compound's gap is typically 0.6 to 1.1 eV too narrow, and can close."], "values": {"mean_charges_e": {"Ag": 0.44, "Y": 1.96, "Sn": 1.38, "Se": -1.07}, "charges_of_unlike_sites_e": {"Se1": -1.2, "Se2": -1.03}, "mean_basin_volumes_Å3": {"Ag": 19.4, "Y": 15.2, "Sn": 17.0, "Se": 31.6}}, "structure": {"cell": {"a": 8.157, "c": 19.502}, "sites": [["Ag", "9d", 0.5, 0, 0.5], ["Y", "9e", 0.5, 0, 0], ["Sn", "3a", 0, 0, 0], ["Se", "6c", 0, 0, 0.2526], ["Se", "18h", 0.1586, 0.8414, 0.0807]], "relaxed_in": "r²SCAN+rVV10", "starting_structure": "a calculated one from the Alexandria database"}, "ground_state": {"method": "r²SCAN+rVV10", "program": "our DFT code", "energy_above_hull_meV_per_atom": 52, "magnetic_order": "none"}, "run_times": {"this_property": ["Our DFT code, r²SCAN+rVV10 single point with Bader charges (15 atoms, 6×6×6 k-mesh): 22 s on 16 vCPUs (AMD EPYC)."]}}